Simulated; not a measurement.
{"formula": "Ho2AlSi2", "space_group": "Immm", "property": "optical response and colour of a metal", "method": {"name": "r²SCAN", "program": "our DFT code", "known_error": "In our tests on 21 metals, its reflectance near 633 nm missed the measured one by 4 percentage points in the median, but by 19 to 28 in copper, TiN and AuAl₂, and in an earlier test by 38 in VN."}, "notes": ["The spectrum is that of independent particles, without local fields or spin–orbit coupling. The free electrons' damping isn't calculated, but taken as 0.1 eV. The transitions between bands are smeared by 0.1 eV, and their lifetimes, which would smooth peaks and dips, are left out.", "A reflectance is a flat surface's at normal incidence, and the colour is that of its mirror reflection in daylight. They and ε are means over polarisations. The film is free-standing and has that mean ε, and the sunlight is AM1.5G. The sphere is far smaller than the wavelength, and a value for a range is a mean over photon energy.", "The 4f electrons of Ho are held in the core, so every transition from or to them is missing.", "The lowest plasmon is taken as the first energy at which ε₁ rises through zero with an ε₂ under 2, or under 5 if that zero is sharp. The strongest peak of energy loss can lie far higher. Over 8 eV ε₁ often grazes zero, so the plasmon can be many eV wide, and another zero could have counted. Its energy hasn't been tested against measurement.", "The remaining notes are on the crystal's structure and ground state.", "Ho is calculated as trivalent, with its 4f electrons held in the core, so their moment and levels are left out. Its PAW file is pslibrary's, regenerated with an added f projector that was set by agreement with VASP."], "values": {"unscreened_plasma_energy_of_free_electrons_eV": 4.13, "least_unscreened_plasma_energy_over_polarisations_eV": 3.19, "polarisation_of_plasmon_and_onset": "along b", "lowest_plasmon_eV": 15.54, "interband_onset_eV": null, "reflectance_percent": {"450 nm": 49, "550 nm": 50, "633 nm": 51, "650 nm": 51}, "permittivity_at_633_nm": {"ε1": 6.0, "ε2": 20}, "interband_ε2": {"0.5 eV": 23, "0.75 eV": 18, "1 eV": 16, "1.25 eV": 17, "1.5 eV": 22, "2 eV": 19, "3 eV": 16, "5 eV": 9.7}, "colour_CIELAB": {"L*": 76, "a*": -1, "b*": 1, "C*": 1}, "sunlight_absorbed_by_an_opaque_piece_percent": 49, "daylight_through_a_10_nm_film_percent": 22, "width_of_hyperbolic_range_eV": 0.0, "absorption_of_a_small_sphere_in_water_um2_per_um3": {"400 to 700 nm": 12, "700 to 1350 nm": 4.7}, "mean_interband_ε2_from_800_to_2500_nm": 18}, "structure": {"cell": {"a": 4.053, "b": 5.665, "c": 8.663}, "sites": [["Ho", "4i", 0, 0, 0.2894], ["Al", "2b", 0, 0.5, 0.5], ["Si", "4g", 0, 0.2898, 0]], "relaxed_in": "r²SCAN", "starting_structure": "a measured one from the Crystallography Open Database"}, "ground_state": {"method": "r²SCAN", "program": "our DFT code", "energy_above_hull_meV_per_atom": 0, "magnetic_order_without_4f_moments": "none"}, "notes_on_the_results": {"notes": ["The free electrons' plasma energy is 4.13 eV (3.8 along a, 5.2 along b and 3.2 along c). The plasmon is given for light polarised along b, where the crystal conducts best. That polarisation's ε₁ first rises through zero at 1.06 eV, but with an ε₂ of 26 that is too damped to count as a plasmon. The lowest zero that is sharp, or has little loss, is the plasmon at 15.54 eV.", "Up to 8 eV, the mean ε₂ of the transitions between bands has a local peak of 22 at 1.6 eV. For light polarised along b, the ε₂ of the transitions between bands is already over 1 at 0.3 eV, the lowest energy that is looked at, so no onset is given. A clear window, in which it stays under 1 just above the plasmon, is looked for only where the plasmon lies under 5 eV.", "At 633 nm, by axis, ε is 10 + 21i along a, −2.5 + 21i along b and 10 + 17i along c. Depending on the polarisation, it reflects 49% along a, 57% along b and 46% along c, a contrast of 11 points.", "The absorption of a small sphere of it in water has no strong, clear peak between 0.5 and 5 eV, but rises to 55 μm² per μm³ by 5 eV. The sphere's plasmon needs ε₁ near −3.5 and a small ε₂.", "From 2.41 eV to 4.85 eV, ε₁ is negative for one polarisation and positive for another, and that is the widest of several such stretches. But to count as hyperbolic it has to be larger in size than ε₂ in both, and no such range is 0.05 eV wide. Within that stretch it comes nearest at 2.80 eV, where ε is 2.7 + 16i along a, −4.0 + 18i along b and 7.5 + 14i along c."]}, "run_times": {"this_property": ["Our DFT code, r²SCAN single point with independent-particle optics (5 atoms, 576 k-points, 40 empty bands): 4.0 min on 4 vCPUs (AMD EPYC)."]}}